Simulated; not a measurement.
{"formula": "Ca2ScNbO6", "space_group": "P2_1/c", "property": "orbital make-up of the electronic states", "method": {"name": "r²SCAN, with Löwdin's projections of the states", "program": "our DFT code", "known_error": "In our tests on 61 crystals, our DFT code and VASP agreed within 0.05 eV on a centre and 1 point on a share nine times in ten, but another choice of orbitals often changes a share by 10 to 60% of itself, and typically moves a centre by 0.1 eV, or by 0.3 for an early metal's d and 0.7 for a metal's p."}, "notes": ["Our DFT code projects the states on free atoms' orbitals, made orthogonal by Löwdin's method, and our own script averages over energy, so counts and shares are approximate.", "A shell's centre is the mean energy of the middle 80% of its filled states, over all its element's atoms, and its marks are the means around their 10% and 90% points. Its count includes its share of the bonds, so a formally empty shell has one too.", "What a shell has below the lowest energy that is counted, as in the 2s bands of N, O and F, is left out, so its count can be short.", "Energies are from the valence-band top, and states are counted down to −12 eV. A shell may have gaps between its marks, so its centre is a mean and needn't be a level. Weight in a distant band can pull a mark far out, and the centre too.", "The shares of the highest filled and the lowest empty state are means over any states that are degenerate with them. Those within 0.3 eV can differ, since a flatter band nearby can outweigh that state.", "The rest of the states lies in shells that aren't named, such as most elements' outer s, or in no orbital, as between the atoms. Most metals' empty p shells aren't projected on, so their neighbours' counts and shares take in part of that weight.", "The empty d shell of Ca is projected on for the shares, and not for the counts.", "The d shells of Ca and Sc are wide enough to take in part of the neighbours' states, so their weight in the filled states can be too high.", "The remaining notes are on the crystal's structure and ground state.", "In a wide-gap oxide of Ti, V, Nb, Ta, Mo or W, the gap in r²SCAN is typically 0 to 15% below the measured edge of absorption, by our tests."], "structure": {"cell": {"a": 5.485, "b": 5.658, "c": 9.581, "beta": 124.96}, "sites": [["Ca", "4e", 0.2615, 0.0516, 0.7486], ["Sc", "2a", 0, 0, 0], ["Nb", "2d", 0.5, 0, 0.5], ["O", "4e", 0.1591, 0.0339, 0.2571], ["O", "4e", 0.2576, 0.6962, 0.0495], ["O", "4e", 0.3604, 0.2104, 0.0539]], "relaxed_in": "r²SCAN", "starting_structure": "a calculated one from the Materials Project"}, "values": {"filled_shells": {"Sc 3d": {"electrons_per_atom": 1.2, "centre_eV": -2.2, "lower_mark_eV": -3.6, "upper_mark_eV": -0.7}, "Nb 4d": {"electrons_per_atom": 2.5, "centre_eV": -3.23, "lower_mark_eV": -3.8, "upper_mark_eV": -2.0}, "O 2p": {"electrons_per_atom": 5.1, "centre_eV": -1.6, "lower_mark_eV": -3.5, "upper_mark_eV": -0.2}}, "shares_within_0.3_eV_of_the_valence_band_top_percent": {"O 2p": 95, "Ca 3d": 2, "Sc 3d": 1, "the rest": 2}, "shares_within_0.3_eV_of_the_conduction_band_bottom_percent": {"Nb 4d": 60, "Sc 3d": 23, "O 2p": 11, "Ca 3d": 4, "the rest": 3}, "shares_of_the_highest_filled_state_percent": {"O 2p": 97, "Ca 3d": 1, "the rest": 2}, "shares_of_the_lowest_empty_state_percent": {"Nb 4d": 59, "Sc 3d": 27, "O 2p": 9, "Ca 3d": 3, "the rest": 3}}, "ground_state": {"method": "r²SCAN", "program": "our DFT code", "energy_above_hull_meV_per_atom": 0, "magnetic_order": "none"}, "run_times": {"this_property": ["Our DFT code, r²SCAN single point with density of states, 2 runs (20 atoms, 100 k-points, 700-point k-mesh for the density of states): 35 to 37 s each on 16 vCPUs (AMD EPYC).", "Of these, the runs added for the analysis of the shells (methods run: r²SCAN) used 9.9 vCPU-minutes.", "Of these, the runs added for the analysis of the band edges (methods run: r²SCAN) used 9.3 vCPU-minutes.", "A calculation may also rest on runs that weren't added for it."]}}